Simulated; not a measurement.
{"formula": "CuI", "space_group": "F-43m", "property": "orbital make-up of the electronic states", "method": {"name": "r²SCAN+rVV10, with Löwdin's projections of the states", "program": "our DFT code", "known_error": "In our tests on 61 crystals, our DFT code and VASP agreed within 0.05 eV on a centre and 1 point on a share nine times in ten, but another choice of orbitals often changes a share by 10 to 60% of itself, and typically moves a centre by 0.1 eV, or by 0.3 for an early metal's d and 0.7 for a metal's p."}, "notes": ["Our DFT code projects the states on free atoms' orbitals, made orthogonal by Löwdin's method, and our own script averages over energy, so counts and shares are approximate.", "A shell's centre is the mean energy of the middle 80% of its filled states, over all its element's atoms, and its marks are the means around their 10% and 90% points. Its count includes its share of the bonds, so a formally empty shell has one too.", "Energies are from the valence-band top, and states are counted down to −12 eV, or −17 for I 5p. A shell may have gaps between its marks, so its centre is a mean and needn't be a level. Weight in a distant band can pull a mark far out, and the centre too.", "The shares of the highest filled and the lowest empty state are means over any states that are degenerate with them. Those within 0.3 eV can differ, since a flatter band nearby can outweigh that state.", "These states are calculated without spin–orbit coupling, which would split I 5p.", "The remaining notes are on the crystal's structure and ground state.", "A real form can lie above another if it is made at high pressure or temperature. DFT can also misrank two forms, as r²SCAN puts rutile above anatase, and hcp Co above bcc.", "r²SCAN binds monovalent Cu in halides too weakly against divalent Cu and the metal, by 0.3 to 0.5 eV for each Cu atom in our tests against measurement. So it makes the real CuCl, CuBr and CuI unstable, and halides with less Cu too stable.", "r²SCAN+rVV10 puts Cu's and Ag's filled d levels too high, so such a compound's gap is typically 1 to 2 eV too narrow, and can close.", "With spin–orbit coupling a gap in r²SCAN+rVV10 is usually too narrow, so it needn't be nearer the real one than the gap without."], "caution": "Some of these results are doubtful; see the notes after them.", "structure": {"cell": {"a": 5.981}, "sites": [["Cu", "4a", 0, 0, 0], ["I", "4c", 0.25, 0.25, 0.25]], "relaxed_in": "r²SCAN+rVV10", "starting_structure": "a measured one from the Crystallography Open Database"}, "values": {"filled_shells": {"Cu 3d": {"electrons_per_atom": 9.9, "centre_eV": -1.86, "lower_mark_eV": -3.4, "upper_mark_eV": -1.0}, "I 5p": {"electrons_per_atom": 5.4, "centre_eV": -4.14, "lower_mark_eV": -5.7, "upper_mark_eV": -1.0}}, "shares_within_0.3_eV_of_the_valence_band_top_percent": {"Cu 3d": 55, "I 5p": 43, "the rest": 2}, "shares_within_0.3_eV_of_the_conduction_band_bottom_percent": {"I 5p": 5, "Cu 3d": 1, "the rest": 94}, "shares_of_the_highest_filled_state_percent": {"Cu 3d": 53, "I 5p": 47}, "shares_of_the_lowest_empty_state_percent": {"the rest": 100}}, "ground_state": {"method": "r²SCAN+rVV10", "program": "our DFT code", "energy_above_hull_meV_per_atom": 26, "magnetic_order": "none"}, "notes_on_the_results": {"notes": ["The rest of the states lies in shells that aren't named, such as most elements' outer s, or in no orbital, as between the atoms. At the conduction-band bottom it is so large that the named shells are a poor description. Most metals' empty p shells aren't projected on, so their neighbours' counts and shares take in part of that weight.", "The remaining notes are on the crystal's structure and ground state.", "Another structure of this formula, one from the Materials Project in space group P3m1, lies 12 meV per atom below the crystal."]}, "run_times": {"this_property": ["Our DFT code, r²SCAN+rVV10 single point with density of states (2 atoms, 7×7×7 k-mesh, 16×16×16 k-mesh for the density of states): 6 s on 4 vCPUs (AMD EPYC)."]}}